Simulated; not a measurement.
{"material": "amorphous Ti₀.₇Y₀.₃O₁.₈₅ on AlGaAs₂", "family": "amorphous insulators on silicon, germanium and other cubic channels", "design": {"channel": "AlGaAs2", "host": "Ti", "guest": "Y", "share": 0.3, "nitrogen": 0}, "what": "one cell of amorphous Ti₀.₇Y₀.₃O₁.₈₅", "formula": "Ti24Y10O63", "method": "Quenched from the melt with the learned potential PET-MAD, which also gave the vibrations, and relaxed with its cell in r²SCAN (our DFT code). The gap with vibrations is from one snapshot, so its difference from the gap at rest is noisy. A gap is at Γ. It passes over one filled level for every 20 anions, and up to as many empty ones that are spread over fewer than ten atoms. Our DFT code is version 0.2.0, and VASP is version 6.6.1, in our patched build r10. PET-MAD gives forces in two ways, as the gradient of its energy and by a quicker direct prediction, which needn't agree with it. This cell was quenched with the gradient, and the glasses in the method's own check against measurements with the direct forces. The optical permittivity is from r²SCAN in VASP.", "check_against_measurements": {"summary": "This method failed its check, against internal photoemission from one group on 12 channels and photoemission from seven groups on silicon. Between channels, a change in the insulator's conduction edge over the channel's valence edge was 0.68 eV off (root mean square), where 0.5 was allowed and predicting no change gives 0.70. A change of insulator was 0.69 eV off for electrons, against 0.64, and 0.87 for holes, against 0.92. Without silica, both were about twice as far off as predicting no change. Against internal photoemission, the conduction edges of insulators other than silica lay 0.5 eV too low on silicon, on average, and 0.5 eV too high on germanium. Barriers for holes were 0.7 eV too high on average, and Al₂O₃'s and HfO₂'s on silicon 0.9 to 2.3 eV too high. Nine of the alloy channels weren't compared, SiGe among them. The channel's gap, which the barrier for electrons subtracts, is unchecked, as are the density, the permittivity and the bonds.", "properties": {}}, "caveats": ["By our own rule, a cell is partly crystallised if its cations' strongest Bragg peak is over half a perfect crystal's. Glassy ones have 0.15 to 0.4 of it, and some lie between.", "The hybrid's gaps of these glasses can miss those of real films by about 2 eV either way. Silica's is 9.9 eV against a measured 8.9 (Afanas'ev and Stesmans, 2000)."], "quench_ps": 14.1, "partly_crystallised": false, "density_g_cm3": 3.943, "optical_permittivity_zz": 4.434, "gap_ev": {"r2scan": 3.402, "hse06": 4.566, "dielectric_dependent_pbe0": 5.099, "dielectric_dependent_pbe0_with_vibrations": 4.909}, "cations": {"Ti": {"anions_around": 5.167, "median_bond_angstrom": 1.904}, "Y": {"anions_around": 7.2, "median_bond_angstrom": 2.344}}, "largest_force_left_ev_angstrom": 0.044, "structure_from_learned_potential": {"lattice_angstrom": [[10.858, 0.0, 0.0], [0.0, 10.858, 0.0], [0.0, 0.0, 10.858]], "sites_fractional": [["O", 0.6329, 0.8249, 0.4345], ["Ti", 0.4099, 0.4597, 0.9852], ["O", 0.0867, 0.6821, 0.6556], ["O", 0.2969, 0.4137, 0.1014], ["Ti", 0.9309, 0.1234, 0.1289], ["O", 0.8048, 0.8264, 0.6687], ["O", 0.3688, 0.4582, 0.5836], ["Y", 0.6926, 0.2701, 0.9864], ["O", 0.2571, 0.2778, 0.2811], ["O", 0.2215, 0.9019, 0.1571], ["O", 0.457, 0.9757, 0.3266], ["O", 0.4988, 0.1223, 0.668], ["O", 0.4871, 0.7194, 0.2667], ["O", 0.8467, 0.1022, 0.9924], ["Ti", 0.1566, 0.8013, 0.7624], ["Ti", 0.8999, 0.444, 0.8823], ["O", 0.6904, 0.5762, 0.3826], ["O", 0.4797, 0.6131, 0.0059], ["Ti", 0.6479, 0.1863, 0.7261], ["O", 0.8896, 0.3586, 0.5721], ["O", 0.8918, 0.355, 0.0341], ["O", 0.7296, 0.4856, 0.9573], ["Ti", 0.3901, 0.2815, 0.1793], ["Ti", 0.9602, 0.2559, 0.6969], ["Ti", 0.0678, 0.0301, 0.5813], ["O", 0.9257, 0.5072, 0.2508], ["O", 0.6098, 0.4366, 0.5774], ["O", 0.4973, 0.3264, 0.0343], ["O", 0.2925, 0.5252, 0.3583], ["O", 0.6278, 0.1395, 0.1543], ["O", 0.8466, 0.2074, 0.2576], ["O", 0.5448, 0.607, 0.7401], ["Y", 0.79, 0.9481, 0.4929], ["Ti", 0.6575, 0.7295, 0.3046], ["O", 0.2684, 0.0285, 0.917], ["O", 0.6714, 0.89, 0.2015], ["Ti", 0.4282, 0.8222, 0.4093], ["O", 0.1781, 0.9425, 0.6759], ["O", 0.1862, 0.6325, 0.1221], ["Ti", 0.8237, 0.8327, 0.1258], ["Y", 0.0841, 0.8696, 0.3128], ["O", 0.8739, 0.605, 0.5341], ["O", 0.4492, 0.9108, 0.5639], ["O", 0.9129, 0.1212, 0.4859], ["O", 0.5719, 0.331, 0.7893], ["Y", 0.4804, 0.4921, 0.4131], ["Y", 0.4529, 0.0055, 0.8462], ["O", 0.0617, 0.3245, 0.3801], ["O", 0.7492, 0.3466, 0.403], ["O", 0.7755, 0.8379, 0.9677], ["Y", 0.6581, 0.6717, 0.9069], ["Ti", 0.913, 0.7026, 0.6908], ["Y", 0.1497, 0.463, 0.2424], ["O", 0.5067, 0.317, 0.3002], ["O", 0.382, 0.1198, 0.1327], ["Y", 0.3537, 0.7491, 0.0957], ["O", 0.5446, 0.8366, 0.7984], ["Ti", 0.0797, 0.6931, 0.0105], ["Ti", 0.4725, 0.7514, 0.6707], ["O", 0.6952, 0.3824, 0.1751], ["Ti", 0.9101, 0.2659, 0.4145], ["O", 0.1478, 0.0538, 0.4085], ["Ti", 0.537, 0.9958, 0.1755], ["Ti", 0.7564, 0.4691, 0.5201], ["O", 0.9869, 0.7753, 0.121], ["Ti", 0.8035, 0.4889, 0.124], ["Ti", 0.4751, 0.451, 0.7113], ["O", 0.3145, 0.7317, 0.7016], ["Ti", 0.235, 0.0462, 0.0738], ["Ti", 0.6657, 0.239, 0.2927], ["Ti", 0.9141, 0.6315, 0.3688], ["O", 0.027, 0.3688, 0.7946], ["O", 0.4511, 0.6768, 0.5089], ["O", 0.474, 0.9139, 0.0445], ["O", 0.9866, 0.5612, 0.9696], ["Ti", 0.4825, 0.0743, 0.5014], ["O", 0.266, 0.8035, 0.4048], ["O", 0.9177, 0.9735, 0.2025], ["Y", 0.2369, 0.6288, 0.5215], ["O", 0.7444, 0.6635, 0.1357], ["O", 0.3546, 0.4503, 0.8331], ["O", 0.0735, 0.6597, 0.3769], ["O", 0.0968, 0.1373, 0.1036], ["Ti", 0.1977, 0.208, 0.4332], ["O", 0.6327, 0.101, 0.8711], ["O", 0.6308, 0.1206, 0.4198], ["O", 0.8459, 0.7783, 0.3268], ["O", 0.9907, 0.8995, 0.5045], ["O", 0.9775, 0.0825, 0.7262], ["O", 0.2147, 0.7622, 0.923], ["O", 0.3616, 0.177, 0.4759], ["Y", 0.8298, 0.9764, 0.822], ["O", 0.1166, 0.2094, 0.588], ["O", 0.7402, 0.0659, 0.6535], ["O", 0.9934, 0.8041, 0.8269], ["O", 0.8346, 0.5868, 0.7794], ["O", 0.81, 0.2778, 0.7923]]}, "structure_after_r2scan": {"lattice_angstrom": [[10.999, 0.187, -0.172], [0.187, 10.815, 0.154], [-0.172, 0.154, 10.791]], "sites_fractional": [["O", 0.6373, 0.8229, 0.4336], ["Ti", 0.3967, 0.4767, 0.9846], ["O", 0.0982, 0.6755, 0.6536], ["O", 0.2848, 0.4231, 0.0951], ["Ti", 0.9257, 0.1532, 0.1155], ["O", 0.8227, 0.8199, 0.6764], ["O", 0.3854, 0.4551, 0.58], ["Y", 0.6804, 0.2788, 0.9802], ["O", 0.2504, 0.2805, 0.2748], ["O", 0.2125, 0.9178, 0.1494], ["O", 0.4555, 0.9721, 0.3184], ["O", 0.4863, 0.1269, 0.6638], ["O", 0.4911, 0.7134, 0.272], ["O", 0.8373, 0.1072, 0.9892], ["Ti", 0.1679, 0.7875, 0.7652], ["Ti", 0.9234, 0.4426, 0.9054], ["O", 0.7014, 0.5768, 0.3787], ["O", 0.4709, 0.6239, 0.015], ["Ti", 0.6384, 0.1763, 0.7228], ["O", 0.9032, 0.3598, 0.569], ["O", 0.8842, 0.3382, 0.0486], ["O", 0.7476, 0.4976, 0.9599], ["Ti", 0.3819, 0.2904, 0.178], ["Ti", 0.9509, 0.2411, 0.6993], ["Ti", 0.0661, 0.0234, 0.5774], ["O", 0.9219, 0.5092, 0.2537], ["O", 0.6236, 0.4541, 0.5845], ["O", 0.4904, 0.3446, 0.0329], ["O", 0.2982, 0.5223, 0.3569], ["O", 0.6209, 0.1478, 0.1492], ["O", 0.8371, 0.2033, 0.2613], ["O", 0.5552, 0.6114, 0.7541], ["Y", 0.7916, 0.9389, 0.497], ["Ti", 0.6595, 0.732, 0.2995], ["O", 0.2609, 0.0378, 0.9115], ["O", 0.6703, 0.8959, 0.1992], ["Ti", 0.4334, 0.8204, 0.4093], ["O", 0.1772, 0.9311, 0.6773], ["O", 0.1879, 0.652, 0.139], ["Ti", 0.8308, 0.8593, 0.1325], ["Y", 0.0863, 0.8686, 0.305], ["O", 0.8804, 0.6072, 0.5336], ["O", 0.4504, 0.909, 0.5619], ["O", 0.9039, 0.1188, 0.4988], ["O", 0.5757, 0.3289, 0.7916], ["Y", 0.4888, 0.4968, 0.4087], ["Y", 0.4424, 0.0117, 0.8446], ["O", 0.0535, 0.3159, 0.3673], ["O", 0.743, 0.3407, 0.411], ["O", 0.7757, 0.8456, 0.9716], ["Y", 0.6441, 0.6884, 0.9334], ["Ti", 0.93, 0.6893, 0.6943], ["Y", 0.1473, 0.471, 0.2408], ["O", 0.5007, 0.321, 0.2992], ["O", 0.3772, 0.131, 0.1227], ["Y", 0.3486, 0.761, 0.1076], ["O", 0.5401, 0.842, 0.8038], ["Ti", 0.0814, 0.6968, 0.011], ["Ti", 0.4769, 0.7513, 0.6767], ["O", 0.6835, 0.3862, 0.1746], ["Ti", 0.907, 0.2616, 0.4151], ["O", 0.1397, 0.0492, 0.3994], ["Ti", 0.5332, 0.0041, 0.1713], ["Ti", 0.7649, 0.4707, 0.52], ["O", 0.9802, 0.771, 0.118], ["Ti", 0.7901, 0.4936, 0.1337], ["Ti", 0.4863, 0.4579, 0.7137], ["O", 0.3222, 0.7242, 0.7043], ["Ti", 0.2277, 0.0633, 0.0661], ["Ti", 0.6616, 0.2389, 0.2923], ["Ti", 0.9187, 0.6334, 0.3683], ["O", 0.0166, 0.3355, 0.8169], ["O", 0.4581, 0.6761, 0.5146], ["O", 0.4706, 0.9186, 0.0435], ["O", 0.0228, 0.539, 0.994], ["Ti", 0.4821, 0.0714, 0.499], ["O", 0.2729, 0.8001, 0.394], ["O", 0.9247, 0.9858, 0.1919], ["Y", 0.2473, 0.6259, 0.5187], ["O", 0.7271, 0.6613, 0.1369], ["O", 0.3606, 0.4652, 0.8247], ["O", 0.0771, 0.655, 0.3776], ["O", 0.0873, 0.1557, 0.0864], ["Ti", 0.1895, 0.2006, 0.4258], ["O", 0.6234, 0.0991, 0.8722], ["O", 0.6244, 0.1183, 0.4149], ["O", 0.8478, 0.7826, 0.3176], ["O", 0.9934, 0.8953, 0.4957], ["O", 0.9766, 0.0663, 0.7243], ["O", 0.226, 0.7547, 0.93], ["O", 0.3551, 0.1662, 0.4637], ["Y", 0.8231, 0.9779, 0.8216], ["O", 0.1163, 0.197, 0.582], ["O", 0.7171, 0.0447, 0.6507], ["O", 0.0106, 0.7738, 0.8402], ["O", 0.8728, 0.5616, 0.7793], ["O", 0.7998, 0.243, 0.7686]]}, "run_times": ["r²SCAN and HSE06 on the channel's crystal in our DFT code (8 atoms): 41 s on 16 vCPUs (AMD EPYC).", "melt and quench of the insulator on the channel with PET-MAD, 10 runs (231 atoms): 624 to 1,528 s each on 16 vCPUs (AMD EPYC, Intel Xeon).", "r²SCAN relaxation of the stack in our DFT code, 10 runs (231 atoms): 316 to 683 s each on 16 vCPUs (Intel Xeon).", "melt, quench and vibrations of the glass with PET-MAD, on its energy's gradient, 6 runs (97 atoms): 3,360 to 3,659 s each on 4 vCPUs (AMD EPYC).", "r²SCAN relaxation of the glass in our DFT code, 6 runs (97 atoms): 145 to 357 s each on 16 vCPUs (AMD EPYC).", "levels of the glass in our DFT code, once with HSE06 and twice with dielectric-dependent PBE0, 6 runs (97 atoms): 196 to 452 s each on 16 vCPUs (AMD EPYC, Intel Xeon)."]}